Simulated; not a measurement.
{"formula": "MnFeF5", "space_group": "C2/c", "property": "electronic permittivity and Born charges", "method": {"name": "HSE06 perturbation theory, with the ions held, on the structure from r²SCAN+U (U = 1.7 eV on Mn and 2.5 eV on Fe), in its magnetic order", "program": "dft", "known_error": "In our tests of HSE06 on 15 magnetic insulators, beside four in which it gave no value or didn't finish, the electronic permittivity was typically 6% from the measured one, and no crystal's mean error was much over 10%, except in two compounds of Eu, whose values were 20 and 51% too high."}, "notes": ["The indices and the reflectance, at normal incidence, hold well below the gap and above the vibrations, and the polarisability is by Clausius and Mossotti's relation. A single permittivity is a mean over directions, and the single index and the reflectance follow from the mean electronic permittivity. The principal indices are listed lowest first, and the birefringence is their spread.", "Tensors have x along a and y in the plane of a and b, and a Born tensor is that of the atom at its site's listed position, with a row for each direction of the field. An element's sites are numbered in the structure's order.", "The structure's stability wasn't tested in HSE06.", "The remaining notes are on the crystal's structure and ground state.", "A non-collinear magnetic order, of which none was calculated, may be lower.", "In our tests on five chlorides and bromides, the gap in r²SCAN with a U was up to 1.5 eV too narrow. We have tested no fluoride, whose gap may be several eV too narrow.", "r²SCAN+U can choose the wrong magnetic order, or give one to a crystal that really has none."], "structure": {"cell": {"a": 8.672, "b": 6.299, "c": 7.5, "beta": 115.89}, "sites": [["Mn", "4e", 0, 0.4653, 0.25], ["Fe", "4a", 0, 0, 0], ["F", "4e", 0, 0.1034, 0.25], ["F", "8f", 0.0216, 0.2998, 0.9613], ["F", "8f", 0.242, 0.0367, 0.6308]], "relaxed_in": "r²SCAN+U (U = 1.7 eV on Mn and 2.5 eV on Fe)", "starting_structure": "a calculated one from the Alexandria database"}, "values": {"electronic_permittivity": 2.57, "refractive_index": 1.6, "principal_refractive_indices": [1.527, 1.615, 1.66], "birefringence": 0.132, "reflectance_below_the_gap": 0.053, "electronic_polarisability_Å3_per_formula_unit": 7.54, "electronic_permittivity_tensor": [[2.67, 0, 0.17], [0, 2.61, 0], [0.17, 0, 2.41]], "born_charges_e": [{"site": "Mn", "mean": 2.48, "tensor": [[2.57, 0, 0.08], [0, 2.51, 0], [0.12, 0, 2.37]]}, {"site": "Fe", "mean": 3.58, "tensor": [[3.64, -0.21, 0.17], [-0.03, 3.61, 0.12], [0.12, 0.13, 3.47]]}, {"site": "F1", "mean": -1.25, "tensor": [[-0.87, 0, 0.58], [0, -1.09, 0], [0.58, 0, -1.78]]}, {"site": "F2", "mean": -1.22, "tensor": [[-0.76, -0.19, 0.19], [-0.12, -1.83, 0.17], [0.2, 0.26, -1.05]]}, {"site": "F3", "mean": -1.19, "tensor": [[-1.91, -0.13, -0.61], [-0.05, -0.69, -0.02], [-0.61, -0.05, -0.97]]}]}, "ground_state": {"method": "r²SCAN+U", "program": "dft", "energy_above_hull_meV_per_atom": 17, "magnetic_order": "ferrimagnetic"}, "run_times": {"this_property": ["HSE06 single point (14 atoms, 30 k-points, spin-polarised): 31 s on 16 vCPUs (Intel Xeon).", "HSE06 DFPT permittivity and Born charges with their ground state (14 atoms, 30 k-points, further k-points of its own for the field's response, spin-polarised): 2.7 min on 32 vCPUs (Intel Xeon).", "Together these used 95 vCPU-minutes."]}}